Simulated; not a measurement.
{"formula": "C21H17NO", "space_group": "P2_1", "property": "orbital make-up of the electronic states", "method": {"name": "r²SCAN+rVV10, with Löwdin's projections of the states", "program": "our DFT code", "known_error": "In our tests on 61 crystals, our DFT code and VASP agreed within 0.05 eV on a centre and 1 point on a share nine times in ten, but another choice of orbitals often changes a share by 10 to 60% of itself, and typically moves a centre by 0.1 eV, or by 0.3 for an early metal's d and 0.7 for a metal's p."}, "notes": ["Our DFT code projects the states on free atoms' orbitals, made orthogonal by Löwdin's method, and our own script averages over energy, so counts and shares are approximate.", "A shell's centre is the mean energy of the middle 80% of its filled states, over all its element's atoms, and its marks are the means around their 10% and 90% points. Its count includes its share of the bonds, so a formally empty shell has one too.", "What a shell has below the lowest energy that is counted, as in the 2s bands of N, O and F, is left out, so its count can be short.", "Energies are from the valence-band top, and states are counted down to −12 eV. A shell may have gaps between its marks, so its centre is a mean and needn't be a level. Weight in a distant band can pull a mark far out, and the centre too.", "The shares of the highest filled and the lowest empty state are means over any states that are degenerate with them. Those within 0.3 eV can differ, since a flatter band nearby can outweigh that state.", "The rest of the states lies in shells that aren't named, such as most elements' outer s, or in no orbital, as between the atoms.", "The remaining notes are on the crystal's structure and ground state.", "In a crystal of molecules, the gap in r²SCAN+rVV10 was typically 35 to 45% narrower than by G₀W₀ in our tests."], "structure": {"cell": {"a": 8.22, "b": 5.59, "c": 15.56, "beta": 88.84}, "sites": [["C", "2a", 0.0055, 0, 0.0764], ["C", "2a", 0.0259, 0.8847, 0.8559], ["C", "2a", 0.0798, 0.1305, 0.3492], ["C", "2a", 0.0942, 0.6729, 0.8856], ["C", "2a", 0.1315, 0.163, 0.4327], ["C", "2a", 0.1253, 0.9272, 0.303], ["C", "2a", 0.1408, 0.421, 0.1368], ["C", "2a", 0.1728, 0.0373, 0.0692], ["C", "2a", 0.2298, 0.2305, 0.6095], ["C", "2a", 0.2307, 0.9937, 0.4731], ["C", "2a", 0.2236, 0.7581, 0.3418], ["C", "2a", 0.2417, 0.2477, 0.0996], ["C", "2a", 0.2703, 0.2678, 0.6944], ["C", "2a", 0.2819, 0.0272, 0.5632], ["C", "2a", 0.2759, 0.7907, 0.4253], ["C", "2a", 0.3664, 0.099, 0.7342], ["C", "2a", 0.3786, 0.8575, 0.6054], ["C", "2a", 0.4225, 0.2904, 0.092], ["C", "2a", 0.4187, 0.8952, 0.6903], ["C", "2a", 0.4258, 0.092, 0.8232], ["C", "2a", 0.4836, 0.2454, 0.2499], ["H", "2a", 0.0032, 0.2649, 0.3201], ["H", "2a", 0.0474, 0.336, 0.9475], ["H", "2a", 0.1023, 1.0232, 0.8279], ["H", "2a", 0.0923, 0.3234, 0.466], ["H", "2a", 0.0848, 0.9032, 0.2378], ["H", "2a", 0.1532, 0.3621, 0.5795], ["H", "2a", 0.194, 0.5868, 0.1592], ["H", "2a", 0.2242, 0.6412, 0.8801], ["H", "2a", 0.2252, 0.4233, 0.729], ["H", "2a", 0.2505, 0.902, 0.0396], ["H", "2a", 0.2596, 0.598, 0.307], ["H", "2a", 0.3527, 0.6543, 0.4529], ["H", "2a", 0.3578, 0.2208, 0.2729], ["H", "2a", 0.4214, 0.6974, 0.5728], ["H", "2a", 0.4503, 0.4215, 0.0418], ["H", "2a", 0.4842, 0.1229, 0.0751], ["H", "2a", 0.4657, 0.5667, 0.761], ["O", "2a", 0.404, 0.2406, 0.8806], ["N", "2a", 0.4894, 0.3828, 0.1706]], "relaxed_in": "r²SCAN+rVV10", "starting_structure": "a measured one from the Crystallography Open Database"}, "values": {"filled_shells": {"C 2p": {"electrons_per_atom": 2.8, "centre_eV": -4.64, "lower_mark_eV": -9.1, "upper_mark_eV": -0.9}, "H 1s": {"electrons_per_atom": 0.7, "centre_eV": -5.52, "lower_mark_eV": -9.4, "upper_mark_eV": -2.7}, "O 2p": {"electrons_per_atom": 4.7, "centre_eV": -2.75, "lower_mark_eV": -6.2, "upper_mark_eV": -0.5}, "N 2p": {"electrons_per_atom": 3.1, "centre_eV": -4.35, "lower_mark_eV": -8.6, "upper_mark_eV": -0.3}}, "shares_within_0.3_eV_of_the_valence_band_top_percent": {"C 2p": 66, "N 2p": 21, "O 2p": 7, "H 1s": 4, "the rest": 1}, "shares_within_0.3_eV_of_the_conduction_band_bottom_percent": {"C 2p": 87, "N 2p": 4, "O 2p": 4, "H 1s": 1, "the rest": 4}, "shares_of_the_highest_filled_state_percent": {"C 2p": 62, "N 2p": 24, "O 2p": 8, "H 1s": 4, "the rest": 1}, "shares_of_the_lowest_empty_state_percent": {"C 2p": 87, "N 2p": 4, "O 2p": 3, "H 1s": 1, "the rest": 4}}, "ground_state": {"method": "r²SCAN+rVV10", "program": "our DFT code", "energy_above_hull_meV_per_atom": 156, "magnetic_order": "none"}, "notes_on_the_results": {"notes": ["The remaining notes are on the crystal's structure and ground state.", "Its volume ends 7% smaller than in the measured structure from which it began. The calculation leaves out thermal and zero-point expansion."]}, "run_times": {"this_property": ["Our DFT code, r²SCAN+rVV10 single point with density of states (80 atoms, 45 k-points, 280-point k-mesh for the density of states): 8.8 min on 16 vCPUs (Intel Xeon)."]}}